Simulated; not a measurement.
{"formula": "NaLiLa2Ti4O12", "space_group": "P1", "property": "electric field gradients and quadrupole couplings", "method": {"name": "r²SCAN", "program": "dft", "known_error": "In our tests on 74 crystals, 83 quadrupole couplings of various elements lay typically 10% from the measured ones, and within 25% four times in five, though small ones can be far off."}, "notes": ["The gradients are for atoms at rest. Vzz is the tensor's principal value of largest size. A coupling is the size of eQVzz/h, for the isotope's tabulated quadrupole moment Q (Stone, IAEA, INDC(NDS)-0833, 2021). A site's number counts its element's sites in the structure's order.", "The remaining notes are on the crystal's structure and ground state.", "The gap in r²SCAN is typically 20 to 30% too narrow, by our tests."], "caution": "The crystal's structure or ground state is in some doubt; see the notes after the results.", "structure": {"cell": {"a": 5.407, "b": 5.407, "c": 7.918, "alpha": 89.48, "beta": 89.55, "gamma": 89.34}, "sites": [["Na", "1a", 0.003, -0.0038, 0.0017], ["Li", "1a", 0.0602, 0.0585, 0.5611], ["La", "1a", 0.5048, 0.4958, 0.9836], ["La", "1a", 0.525, 0.5155, 0.4784], ["Ti", "1a", 0.0125, 0.5193, 0.7358], ["Ti", "1a", 0.0154, 0.4965, 0.2398], ["Ti", "1a", 0.505, 0.0065, 0.2397], ["Ti", "1a", 0.5221, 0.0063, 0.7367], ["O", "1a", 0.0478, 0.441, 0.4681], ["O", "1a", 0.2398, 0.2277, 0.7563], ["O", "1a", 0.2462, 0.236, 0.1706], ["O", "1a", 0.2871, 0.7165, 0.2179], ["O", "1a", 0.3167, 0.7111, 0.72], ["O", "1a", 0.4517, 0.0372, 0.4681], ["O", "1a", 0.5605, 0.9662, 0.9641], ["O", "1a", 0.7244, 0.3042, 0.7196], ["O", "1a", 0.7274, 0.2762, 0.2174], ["O", "1a", 0.7644, 0.7537, 0.2567], ["O", "1a", 0.8064, 0.795, 0.666], ["O", "1a", 0.9771, 0.5516, 0.9639]], "relaxed_in": "r²SCAN", "starting_structure": "a calculated one from the Alexandria database"}, "values": {"sites": {"Na": {"Vzz_1e21_V_per_m2": -1.38, "asymmetry": 0.05, "Vzz_axis": "at 16° to its shortest bond (to O)", "isotope": "23Na", "quadrupole_coupling_size_MHz": 3.48, "highest_NQR_line_MHz": 1.74}, "Li": {"Vzz_1e21_V_per_m2": -0.156, "asymmetry": 0.36, "isotope": "7Li", "quadrupole_coupling_size_MHz": 0.151, "highest_NQR_line_MHz": 0.077}, "La1": {"Vzz_1e21_V_per_m2": -7.22, "asymmetry": 0.02, "isotope": "139La", "quadrupole_coupling_size_MHz": 35.9, "highest_NQR_line_MHz": 7.7}, "La2": {"Vzz_1e21_V_per_m2": -7.97, "asymmetry": 0.12, "isotope": "139La", "quadrupole_coupling_size_MHz": 39.7, "highest_NQR_line_MHz": 8.49}, "Ti1": {"Vzz_1e21_V_per_m2": -1.43, "asymmetry": 0.65, "isotope": "49Ti", "quadrupole_coupling_size_MHz": 8.54, "highest_NQR_line_MHz": 1.75}, "Ti2": {"Vzz_1e21_V_per_m2": 2.95, "asymmetry": 0.79, "isotope": "49Ti", "quadrupole_coupling_size_MHz": 17.6, "highest_NQR_line_MHz": 3.52}, "Ti3": {"Vzz_1e21_V_per_m2": 2.84, "asymmetry": 0.79, "isotope": "49Ti", "quadrupole_coupling_size_MHz": 16.9, "highest_NQR_line_MHz": 3.39}, "Ti4": {"Vzz_1e21_V_per_m2": -1.38, "asymmetry": 0.39, "isotope": "49Ti", "quadrupole_coupling_size_MHz": 8.23, "highest_NQR_line_MHz": 1.74}, "O1": {"Vzz_1e21_V_per_m2": -1.97, "asymmetry": 0.06, "isotope": "17O", "quadrupole_coupling_size_MHz": 1.22, "highest_NQR_line_MHz": 0.365}, "O2": {"Vzz_1e21_V_per_m2": 1.76, "asymmetry": 0.76, "isotope": "17O", "quadrupole_coupling_size_MHz": 1.09, "highest_NQR_line_MHz": 0.3}, "O3": {"Vzz_1e21_V_per_m2": 2.24, "asymmetry": 0.41, "isotope": "17O", "quadrupole_coupling_size_MHz": 1.39, "highest_NQR_line_MHz": 0.403}, "O4": {"Vzz_1e21_V_per_m2": -1.87, "asymmetry": 0.75, "isotope": "17O", "quadrupole_coupling_size_MHz": 1.16, "highest_NQR_line_MHz": 0.32}, "O5": {"Vzz_1e21_V_per_m2": 1.89, "asymmetry": 0.55, "isotope": "17O", "quadrupole_coupling_size_MHz": 1.17, "highest_NQR_line_MHz": 0.334}, "O6": {"Vzz_1e21_V_per_m2": -1.9, "asymmetry": 0.02, "isotope": "17O", "quadrupole_coupling_size_MHz": 1.18, "highest_NQR_line_MHz": 0.354}, "O7": {"Vzz_1e21_V_per_m2": -1.93, "asymmetry": 0.18, "isotope": "17O", "quadrupole_coupling_size_MHz": 1.19, "highest_NQR_line_MHz": 0.355}, "O8": {"Vzz_1e21_V_per_m2": 1.84, "asymmetry": 0.54, "isotope": "17O", "quadrupole_coupling_size_MHz": 1.14, "highest_NQR_line_MHz": 0.326}, "O9": {"Vzz_1e21_V_per_m2": -1.86, "asymmetry": 0.74, "isotope": "17O", "quadrupole_coupling_size_MHz": 1.15, "highest_NQR_line_MHz": 0.318}, "O10": {"Vzz_1e21_V_per_m2": -1.89, "asymmetry": 0.7, "isotope": "17O", "quadrupole_coupling_size_MHz": 1.17, "highest_NQR_line_MHz": 0.325}, "O11": {"Vzz_1e21_V_per_m2": -1.87, "asymmetry": 0.69, "isotope": "17O", "quadrupole_coupling_size_MHz": 1.16, "highest_NQR_line_MHz": 0.323}, "O12": {"Vzz_1e21_V_per_m2": -1.89, "asymmetry": 0.17, "isotope": "17O", "quadrupole_coupling_size_MHz": 1.17, "highest_NQR_line_MHz": 0.348}}}, "ground_state": {"method": "r²SCAN", "program": "dft", "energy_above_hull_meV_per_atom": 31, "magnetic_order": "none"}, "notes_on_the_results": {"notes": ["The remaining notes are on the crystal's structure and ground state.", "The crystal's structure is within 0.1 Å of space group Cm.", "Learned potentials relaxed some other structures of this formula and put them higher, and DFT didn't calculate them, so one may still be lower."]}, "run_times": {"this_property": ["r²SCAN single point with electric field gradients (20 atoms, 192 k-points): 15 s on 16 vCPUs (AMD EPYC)."]}}